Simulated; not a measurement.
{"formula": "Rb2PbCeSe4", "space_group": "P2/m", "property": "relaxed structure and formation energy", "method": {"name": "r²SCAN+rVV10", "program": "dft", "known_error": "On compounds with a large volume per atom in our tests, it missed measured formation enthalpies by 0.06 eV per atom and volumes by 1.7% on average. Its competing phases and elements may have used any of our builds. Put on one zero, their energies agreed within 0.13 meV per atom in nine of ten, but about one magnetic run in fifty ended in another state."}, "notes": ["A learned potential took the relaxation's first steps, and DFT finished it. No distortion of lower symmetry was looked for, except any that an order of spins or orbitals brings, so the crystal may be unstable against one.", "The values with spin–orbit coupling rest on a further run, with no atom moved. All the others leave it out. In our tests on four compounds of Pb, formation energies lay 0.12 eV per atom below measured enthalpies on average without the coupling, and 0.03 below with it.", "The hull is built from a list of measured and predicted phases of these elements, in the same method. Most of those were relaxed by a learned potential and then loosely by DFT, which in a few left the potential's cell as it was.", "Without spin–orbit coupling, which lowers free atoms of Tl, Pb, Bi and Po, the cohesive energy is too high.", "A label such as Rb1 counts that element's sites, in the structure's order.", "The formation energy is relative to bcc Rb, fcc Pb, fcc Ce and trigonal Se.", "Our list of phases has no other structure of this formula, so none was compared.", "r²SCAN leaves the 4f electron of trivalent Ce at the Fermi level, which can make an insulator a metal. A partly filled 4f shell has several states in r²SCAN, and a calculation can end in one that is up to 0.1 eV per atom above the lowest.", "Without spin–orbit coupling, the gap in r²SCAN+rVV10 of a compound of Pb, Bi or Po can be far wider than the real one, as it is in PbTe and Bi₂Te₃.", "With spin–orbit coupling a gap in r²SCAN+rVV10 is usually too narrow, so it needn't be nearer the real one than the gap without."], "caution": "Some of these results are doubtful; see the notes after them.", "structure": {"cell": {"a": 7.585, "b": 4.357, "c": 8.196, "beta": 107.46}, "sites": [["Rb", "1a", 0, 0, 0], ["Rb", "1e", 0.5, 0.5, 0], ["Pb", "1f", 0, 0.5, 0.5], ["Ce", "1g", 0.5, 0, 0.5], ["Se", "2m", 0.2569, 0, 0.703], ["Se", "2n", 0.2826, 0.5, 0.3013]], "relaxed_in": "r²SCAN+rVV10", "before_relaxation": {"source": "a calculated one from the Alexandria database", "space_group": "P2/m", "cell": {"a": 7.685, "b": 4.417, "c": 8.306, "beta": 107.56}, "sites": [["Rb", "1a", 0, 0, 0], ["Rb", "1e", 0.5, 0.5, 0], ["Pb", "1f", 0, 0.5, 0.5], ["Ce", "1g", 0.5, 0, 0.5], ["Se", "2m", 0.2578, 0, 0.7007], ["Se", "2n", 0.2847, 0.5, 0.3038]]}}, "values": {"formation_energy_eV_per_atom": -1.469, "energy_above_hull_meV_per_atom": 6, "cohesive_energy_eV_per_atom": 3.96, "band_gap_eV": 0.56, "gap_is_direct": false, "least_direct_gap_eV": 0.6, "density_g_per_cm3": 5.36, "volume_Å3_per_atom": 32.3, "magnetic_order": "none", "formation_energy_with_spin_orbit_eV_per_atom": -1.443, "band_gap_with_spin_orbit_eV": 0.41, "least_direct_gap_with_spin_orbit_eV": 0.49, "dimensions_of_bonding": 3, "is_polar": false, "nearest_neighbours_Å": {"Ce–Se": 2.83, "Pb–Se": 3.06, "Rb–Se": 3.36}, "neighbours": {"Rb1": "6 Se (4 at 3.50 and 2 at 3.55 Å) [RbSe₆ octahedron, angles 77 to 103°]", "Rb2": "6 Se (2 at 3.36 and 4 at 3.37 Å) [RbSe₆ octahedron, angles 76 to 104°]", "Pb": "6 Se at 3.06 Å [PbSe₆ octahedron, angles 82 to 98°]", "Ce": "6 Se (2 at 2.83 and 4 at 2.92 Å) [CeSe₆ octahedron, angles 83 to 97°]", "Se1": "1 Ce at 2.83 Å, 2 Pb at 3.06 Å and 3 Rb (2 at 3.37 and 1 at 3.55 Å)", "Se2": "2 Ce at 2.92 Å, 1 Pb at 3.06 Å and 3 Rb (1 at 3.36 and 2 at 3.50 Å)"}, "lowest_mixture_of_other_formulas": [{"formula": "Rb3PbCe2Se6", "space_group": "C2/m", "share_of_atoms": 0.75, "formation_energy_eV_per_atom": -1.669, "structure_is_from": "Alexandria"}, {"formula": "PbSe", "space_group": "Fm-3m", "share_of_atoms": 0.125, "formation_energy_eV_per_atom": -0.669, "structure_is_from": "the Materials Project"}, {"formula": "Rb2Se2", "space_group": "Pbam", "share_of_atoms": 0.125, "formation_energy_eV_per_atom": -1.117, "structure_is_by_analogy": true}], "energy_above_that_mixture_meV_per_atom": 6}, "notes_on_the_results": {"notes": ["With a gap as narrow as this crystal's, r²SCAN+rVV10 can put the wrong valley lowest, as it does in Ge.", "Through its 6 Se, Pb shares edges with 2 Pb and 4 Ce. Through its 6 Se, Ce shares edges with 4 Pb and 2 Ce. That count leaves out Rb.", "The relaxed crystal is itself among the listed phases, one from Alexandria.", "No moments survive from a start with parallel spins.", "The band gap is indirect, from the zone-boundary point k = (0.5, 0, 0) to the zone-boundary point k = (0, 0.5, 0.5). The least direct gap lies at the zone-boundary point k = (0.5, 0, 0). Here k is in the reciprocal axes of the conventional cell.", "Spin–orbit coupling changes the gap by at most a third, and on average narrows the direct gaps by under a third of the least one, so the bands are taken not to be inverted by it.", "Its Ce comes out tetravalent, with no moment, which is doubtful in a compound without N, O, F or Cl: in our tests Ce was trivalent in all 30 such compounds that had a gap and a measured structure, though most of their formulas ask for that. So the real crystal, if it exists, may have moments on Ce, and then a narrower gap or none, whatever the method's usual error."]}, "run_times": {"relaxation_and_ground_state": ["The learned potential PET-MAD, first guess at the structure, which DFT may not use (8 atoms): 10 s on 4 vCPUs (Intel Xeon).", "r²SCAN+rVV10 single point, 3 runs (8 atoms): from 12 s (50 k-points) to 18 s (144 k-points) on 4 vCPUs, summing to 46 s.", "r²SCAN+rVV10 single point (8 atoms, 192 k-points): 8 s on 16 vCPUs (AMD EPYC).", "r²SCAN+rVV10 relaxation (8 atoms, 72 k-points, 5 steps): 9 s on 16 vCPUs (AMD EPYC).", "r²SCAN+rVV10 single point with band energies (8 atoms, 96 k-points, bands at 164 k-points): 9 s on 16 vCPUs (AMD EPYC).", "r²SCAN+rVV10 single point with band energies (8 atoms, 96 k-points, bands at 33 k-points): 11 s on 4 vCPUs (AMD EPYC).", "r²SCAN+rVV10+SOC single point with band energies, 2 runs (8 atoms, 50 k-points): 11 s (bands at 12 k-points) and 20 s (with a search for the band edges over many further k-points) on 16 vCPUs (AMD EPYC).", "Together these used 20 vCPU-minutes."]}}